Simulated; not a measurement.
{"series": "Ions by the loss of OEt from Si(OH)ₙ(OEt), in the gas", "what_changes": "the number of OH ligands, n", "about": "These values are gathered from the members' own records, and the series may have further members that aren't given here. A pair of members is compared in the methods that have both. The methods disagree on it if two put it in opposite orders, each by more than any stated margin, and it's otherwise too close to tell if one is within that margin. Signs are counted likewise. A percentage is null where the mean size is within the margin. Agreement between methods doesn't show that they're right.", "quantities": [{"quantity": "the threshold at 0 K of dissociative attachment, with the electron on what is lost, in eV", "methods_and_checks": ["A threshold is the least energy that an electron has to bring for the parts at rest, with no barrier or resonance calculated, and a negative one means that the step gives out energy. Single points in PySCF, in a triple-zeta basis with diffuse functions (quadruple zeta for CCSD(T)), on ωB97X-D3(BJ) structures, with a shared spin–orbit shift and, unless the value is vertical, zero-point energy. A member may never have been made. Each ion has the lowest form that any start reached. Other isomers weren't searched for, and may lie lower. Thresholds of attachment aren't checked against measurements."], "members": [{"member": "e⁻ + Si(OEt) → Si + OEt⁻", "ωB97M-V": 2.98, "PBE0-D3(BJ)": 2.91, "r²SCAN-D4": 2.86, "B2GP-PLYP-D3(BJ)": 2.94, "CCSD(T)": 2.89}, {"member": "e⁻ + Si(OH)(OEt) → Si(OH) + OEt⁻", "ωB97M-V": 3.26, "PBE0-D3(BJ)": 3.08, "r²SCAN-D4": 3.04, "B2GP-PLYP-D3(BJ)": 3.19, "CCSD(T)": 3.2}, {"member": "e⁻ + Si(OH)2(OEt) → Si(OH)2 + OEt⁻", "ωB97M-V": 1.06, "PBE0-D3(BJ)": 1.33, "r²SCAN-D4": 1.41, "B2GP-PLYP-D3(BJ)": 1.27, "CCSD(T)": 1.2}, {"member": "e⁻ + Si(OH)3(OEt) → Si(OH)3 + OEt⁻", "ωB97M-V": 3.76, "PBE0-D3(BJ)": 3.52, "r²SCAN-D4": 3.43, "B2GP-PLYP-D3(BJ)": 3.68, "CCSD(T)": 3.75}], "agreement": {"margin": 0.05, "all methods": {"on_each_member's_sign": {"agree": 4, "disagree": 0}, "on_each_pair's_order": {"agree": 6, "disagree": 0}}, "PBE0-D3(BJ) against ωB97M-V": {"on_each_member's_sign": {"agree": 4, "disagree": 0}, "on_each_pair's_order": {"agree": 6, "disagree": 0}, "mean_difference": -0.055, "mean_absolute_difference_as_percent_of_the_mean_size": 6.9, "mean_absolute_difference_in_changes_between_members_as_percent_of_their_mean_size": 19.6}, "r²SCAN-D4 against ωB97M-V": {"on_each_member's_sign": {"agree": 4, "disagree": 0}, "on_each_pair's_order": {"agree": 6, "disagree": 0}, "mean_difference": -0.08, "mean_absolute_difference_as_percent_of_the_mean_size": 9.2, "mean_absolute_difference_in_changes_between_members_as_percent_of_their_mean_size": 25.5}, "B2GP-PLYP-D3(BJ) against ωB97M-V": {"on_each_member's_sign": {"agree": 4, "disagree": 0}, "on_each_pair's_order": {"agree": 6, "disagree": 0}, "mean_difference": 0.005, "mean_absolute_difference_as_percent_of_the_mean_size": 3.6, "mean_absolute_difference_in_changes_between_members_as_percent_of_their_mean_size": 10.7}, "CCSD(T) against ωB97M-V": {"on_each_member's_sign": {"agree": 4, "disagree": 0}, "on_each_pair's_order": {"agree": 6, "disagree": 0}, "mean_difference": -0.005, "mean_absolute_difference_as_percent_of_the_mean_size": 2.7, "mean_absolute_difference_in_changes_between_members_as_percent_of_their_mean_size": 8.8}}}, {"quantity": "the threshold at 0 K of dissociative ionisation, in eV", "methods_and_checks": ["A threshold is the least energy that an electron has to bring for the parts at rest, with no barrier or resonance calculated, and a negative one means that the step gives out energy. Single points in PySCF, in a triple-zeta basis with diffuse functions (quadruple zeta for CCSD(T)), on ωB97X-D3(BJ) structures, with a shared spin–orbit shift and, unless the value is vertical, zero-point energy. A member may never have been made. Each ion has the lowest form that any start reached. Other isomers weren't searched for, and may lie lower. The check that follows covers only the members that are marked as within it. On 16 measured thresholds of dissociative ionisation (of halomethanes, three hydrides and three carbonyls), ωB97M-V is off by a mean of 0.25 eV (2.1%), which passes the limit of 3% that was set beforehand, as do its trends."], "members": [{"member": "e⁻ + Si(OEt) → Si⁺ + OEt + 2 e⁻", "note": "OEt keeps 1 imaginary mode, of up to 64i cm⁻¹, which pushing the atoms that way didn't remove.", "ωB97M-V": 12.42, "PBE0-D3(BJ)": 12.56, "r²SCAN-D4": 12.65, "B2GP-PLYP-D3(BJ)": 12.55, "CCSD(T)": 12.66}, {"member": "e⁻ + Si(OH)(OEt) → Si(OH)⁺ + OEt + 2 e⁻", "note": "OEt keeps 1 imaginary mode, of up to 64i cm⁻¹, which pushing the atoms that way didn't remove.", "ωB97M-V": 11.23, "PBE0-D3(BJ)": 11.31, "r²SCAN-D4": 11.35, "B2GP-PLYP-D3(BJ)": 11.39, "CCSD(T)": 11.49}, {"member": "e⁻ + Si(OH)2(OEt) → Si(OH)2⁺ + OEt + 2 e⁻", "note": "OEt keeps 1 imaginary mode, of up to 64i cm⁻¹, which pushing the atoms that way didn't remove.", "ωB97M-V": 11.72, "PBE0-D3(BJ)": 11.73, "r²SCAN-D4": 11.7, "B2GP-PLYP-D3(BJ)": 11.87, "CCSD(T)": 12.0}, {"member": "e⁻ + Si(OH)3(OEt) → Si(OH)3⁺ + OEt + 2 e⁻", "note": "OEt keeps 1 imaginary mode, of up to 64i cm⁻¹, which pushing the atoms that way didn't remove.", "ωB97M-V": 11.9, "PBE0-D3(BJ)": 11.79, "r²SCAN-D4": 11.78, "B2GP-PLYP-D3(BJ)": 11.97, "CCSD(T)": 12.1}], "agreement": {"margin": 0.05, "all methods": {"on_each_member's_sign": {"agree": 4, "disagree": 0}, "on_each_pair's_order": {"agree": 6, "disagree": 0}}, "PBE0-D3(BJ) against ωB97M-V": {"on_each_member's_sign": {"agree": 4, "disagree": 0}, "on_each_pair's_order": {"agree": 6, "disagree": 0}, "mean_difference": 0.03, "mean_absolute_difference_as_percent_of_the_mean_size": 0.7, "mean_absolute_difference_in_changes_between_members_as_percent_of_their_mean_size": 21.9}, "r²SCAN-D4 against ωB97M-V": {"on_each_member's_sign": {"agree": 4, "disagree": 0}, "on_each_pair's_order": {"agree": 6, "disagree": 0}, "mean_difference": 0.0525, "mean_absolute_difference_as_percent_of_the_mean_size": 1.0, "mean_absolute_difference_in_changes_between_members_as_percent_of_their_mean_size": 31.7}, "B2GP-PLYP-D3(BJ) against ωB97M-V": {"on_each_member's_sign": {"agree": 4, "disagree": 0}, "on_each_pair's_order": {"agree": 6, "disagree": 0}, "mean_difference": 0.127, "mean_absolute_difference_as_percent_of_the_mean_size": 1.1, "mean_absolute_difference_in_changes_between_members_as_percent_of_their_mean_size": 7.7}, "CCSD(T) against ωB97M-V": {"on_each_member's_sign": {"agree": 4, "disagree": 0}, "on_each_pair's_order": {"agree": 6, "disagree": 0}, "mean_difference": 0.245, "mean_absolute_difference_as_percent_of_the_mean_size": 2.1, "mean_absolute_difference_in_changes_between_members_as_percent_of_their_mean_size": 6.9}}}, {"quantity": "the threshold at 0 K of dissociative attachment, with the electron on what remains, in eV", "methods_and_checks": ["A threshold is the least energy that an electron has to bring for the parts at rest, with no barrier or resonance calculated, and a negative one means that the step gives out energy. Single points in PySCF, in a triple-zeta basis with diffuse functions (quadruple zeta for CCSD(T)), on ωB97X-D3(BJ) structures, with a shared spin–orbit shift and, unless the value is vertical, zero-point energy. A member may never have been made. Each ion has the lowest form that any start reached. Other isomers weren't searched for, and may lie lower. Thresholds of attachment aren't checked against measurements."], "members": [{"member": "e⁻ + Si(OEt) → Si⁻ + OEt", "note": "OEt keeps 1 imaginary mode, of up to 64i cm⁻¹, which pushing the atoms that way didn't remove.", "ωB97M-V": 3.25, "PBE0-D3(BJ)": 2.92, "r²SCAN-D4": 2.83, "B2GP-PLYP-D3(BJ)": 3.3, "CCSD(T)": 3.14}, {"member": "e⁻ + Si(OH)(OEt) → Si(OH)⁻ + OEt", "note": "OEt keeps 1 imaginary mode, of up to 64i cm⁻¹, which pushing the atoms that way didn't remove.", "ωB97M-V": 4.49, "PBE0-D3(BJ)": 4.03, "r²SCAN-D4": 3.96, "B2GP-PLYP-D3(BJ)": 4.46, "CCSD(T)": 4.44}, {"member": "e⁻ + Si(OH)3(OEt) → Si(OH)3⁻ + OEt", "note": "OEt keeps 1 imaginary mode, of up to 64i cm⁻¹, which pushing the atoms that way didn't remove.", "ωB97M-V": 3.87, "PBE0-D3(BJ)": 3.78, "r²SCAN-D4": 3.83, "B2GP-PLYP-D3(BJ)": 4.04, "CCSD(T)": 4.04}], "agreement": {"margin": 0.05, "all methods": {"on_each_member's_sign": {"agree": 3, "disagree": 0}, "on_each_pair's_order": {"agree": 3, "disagree": 0}}, "PBE0-D3(BJ) against ωB97M-V": {"on_each_member's_sign": {"agree": 3, "disagree": 0}, "on_each_pair's_order": {"agree": 3, "disagree": 0}, "mean_difference": -0.293, "mean_absolute_difference_as_percent_of_the_mean_size": 7.6, "mean_absolute_difference_in_changes_between_members_as_percent_of_their_mean_size": 29.8}, "r²SCAN-D4 against ωB97M-V": {"on_each_member's_sign": {"agree": 3, "disagree": 0}, "on_each_pair's_order": {"agree": 3, "disagree": 0}, "mean_difference": -0.33, "mean_absolute_difference_as_percent_of_the_mean_size": 8.5, "mean_absolute_difference_in_changes_between_members_as_percent_of_their_mean_size": 39.5}, "B2GP-PLYP-D3(BJ) against ωB97M-V": {"on_each_member's_sign": {"agree": 3, "disagree": 0}, "on_each_pair's_order": {"agree": 3, "disagree": 0}, "mean_difference": 0.0633, "mean_absolute_difference_as_percent_of_the_mean_size": 2.2, "mean_absolute_difference_in_changes_between_members_as_percent_of_their_mean_size": 16.1}, "CCSD(T) against ωB97M-V": {"on_each_member's_sign": {"agree": 3, "disagree": 0}, "on_each_pair's_order": {"agree": 3, "disagree": 0}, "mean_difference": 0.00333, "mean_absolute_difference_as_percent_of_the_mean_size": 2.8, "mean_absolute_difference_in_changes_between_members_as_percent_of_their_mean_size": 22.6}}}]}